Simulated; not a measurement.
{"formula": "Au8InAl2", "space_group": "C2/m", "property": "electric field gradients and quadrupole couplings", "method": {"name": "r²SCAN", "program": "dft", "known_error": "These runs use's own PAW data, which differ from the ground state's."}, "notes": ["The gradients are for atoms at rest. Vzz is the tensor's principal value of largest size. A coupling is the size of eQVzz/h, for the isotope's tabulated quadrupole moment Q (Stone, IAEA, INDC(NDS)-0833, 2021). A site's number counts its element's sites in the structure's order.", "Spin–orbit coupling is left out, which can move the gradients at and beside Au and In. In our tests it moved some heavy elements' by next to nothing, and Bi's in Bi₂Se₃ by over half."], "caution": "Some of these results are doubtful; see the notes after them.", "structure": {"cell": {"a": 15.702, "b": 3.896, "c": 6.622, "beta": 106.53}, "sites": [["Au", "4i", 0.0927, 0, 0.4521], ["Au", "4i", 0.1777, 0, 0.9352], ["Au", "4i", 0.3273, 0, 0.7404], ["Au", "4i", 0.4536, 0, 0.2669], ["In", "2a", 0, 0, 0], ["Al", "4i", 0.2919, 0, 0.3336]], "relaxed_in": "r²SCAN", "starting_structure": "a calculated one from the Alexandria database"}, "values": {"sites": {"Au1": {"Vzz_1e21_V_per_m2": 5.75, "asymmetry": 0.0, "Vzz_axis": "at 45° to its shortest bond (to Al)", "isotope": "197Au", "quadrupole_coupling_size_MHz": 76.1, "highest_NQR_line_MHz": 38.0}, "Au2": {"Vzz_1e21_V_per_m2": -3.02, "asymmetry": 0.32, "Vzz_axis": "towards a neighbouring Al", "isotope": "197Au", "quadrupole_coupling_size_MHz": 39.9, "highest_NQR_line_MHz": 20.3}, "Au3": {"Vzz_1e21_V_per_m2": 16.3, "asymmetry": 0.6, "Vzz_axis": "at 51° to its shortest bond (to Al)", "isotope": "197Au", "quadrupole_coupling_size_MHz": 216, "highest_NQR_line_MHz": 114}, "Au4": {"Vzz_1e21_V_per_m2": 5.05, "asymmetry": 0.37, "Vzz_axis": "at 30° to its shortest bond (to Al)", "isotope": "197Au", "quadrupole_coupling_size_MHz": 66.8, "highest_NQR_line_MHz": 34.1}, "In": {"Vzz_1e21_V_per_m2": -7.57, "asymmetry": 0.38, "isotope": "115In", "quadrupole_coupling_size_MHz": 141, "highest_NQR_line_MHz": 23.3}, "Al": {"Vzz_1e21_V_per_m2": -1.35, "asymmetry": 0.51, "isotope": "27Al", "quadrupole_coupling_size_MHz": 4.78, "highest_NQR_line_MHz": 1.37}}}, "ground_state": {"method": "r²SCAN", "program": "dft", "energy_above_hull_meV_per_atom": 23, "magnetic_order": "none"}, "notes_on_the_results": {"notes": ["At Au1, a coarser mesh of k-points changes the gradient by 7%.", "At Au2, a coarser mesh of k-points changes the gradient by 7%.", "By Löwdin's projections in the DFT code, Au1's d orbitals hold 9.70 electrons, and dxy + dx²−y² − (dxz + dyz)/2 − dz² is 0.00, with z along the axis of Vzz; Au3's d orbitals hold 9.66 electrons, and dxy + dx²−y² − (dxz + dyz)/2 − dz² is −0.02, with z along the axis of Vzz; Au4's d orbitals hold 9.71 electrons, and dxy + dx²−y² − (dxz + dyz)/2 − dz² is +0.03, with z along the axis of Vzz. These counts move charge from anions to cations, so they compare only between sites with like neighbours, and to about 0.03 electron. A positive imbalance makes Vzz more positive, but uneven p orbitals, which aren't counted, often outweigh it.", "The gradient at Au1, Au2, Au3 and Au4 is less sure than the known error says. Those of linear gold(I) were 11 to 38% too small, and those of square-planar gold(III) up to 1.9 mm/s off, most of all where the measured one is near zero.", "At In and Al, a coarser mesh of k-points may change the gradient by up to a quarter, or by 0.04 × 10²¹ V/m² where it is small."]}, "run_times": {"this_property": ["r²SCAN single point with electric field gradients (11 atoms, 1,080 k-points): 58 s on 16 vCPUs (Intel Xeon).", "r²SCAN single point with electric field gradients on a coarser k-mesh as a check (11 atoms, 450 k-points): 53 s on 4 vCPUs (Intel Xeon).", "r²SCAN single point (11 atoms, 450 k-points): 19 s on 16 vCPUs (AMD EPYC).", "Together these used 24 vCPU-minutes."]}}